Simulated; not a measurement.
{"material": "amorphous SiO₂/largely crystalline HfO₂ with an oxide layer of 75% Tl and 25% Sc", "family": "dipole layers between amorphous silica and largely crystalline hafnia", "design": {"dopant": "Sc", "codopant": "Tl", "share": 75}, "added_cations_1e14_per_cm2": {"Sc": 1.81, "Tl": 5.44}, "method": "Learned potentials made this structure. NEP89 quenched the two films, and PET-MAD relaxed them, and then, with every mass set to 25 u, melted the middle of the stack at 5000 K, held it at 3200 K for 4.5 ps, cooled it to 1400 K in 9 ps and then to 100 K, and relaxed it. r²SCAN at 500 eV (PAW, Γ point, dipole correction) then relaxed it for up to 12 steps, towards 0.12 eV/Å. Atoms tagged 0 stayed where the potentials put them, and those tagged 2 moved as one body. The undoped stacks' and crystalline oxides' values were calculated beforehand in the DFT code, with the same PAW files. A threshold shift is the vacuum step of a blank, which is the same stack with a layer of HfO₂, less this stack's.", "check_against_measurements": "This method missed its check: for six elements, differences between mean shifts were 0.32 V off, where 0.25 was allowed and predicting no change gives 0.44. That supports a large change's direction, and not its size. The other quantities are unchecked. Measured with Sc alone, in other stacks: −0.05 V for a whole film of its oxide, with fixed charge taken out (Adachi et al., ECS Transactions 11(4), 157, 2007). No measured shift was compared for Tl.", "limits": "There is no silicon channel, gate metal or fixed charge, and the layer was put at the interface by hand. The potentials have no explicit long-range electrostatics. PET-MAD's energies favour large dipoles more than r²SCAN's do, so it probably exaggerates differences between layers. The slab's free faces can set its gap. The melt's height is fixed by an assumed volume for each oxide, which the added thickness mostly repeats.", "note": "This is one small glass. Its step scatters from glass to glass by 0.6 to 1.2 V, depending on the layer, so only the mean of many is a prediction. A state's shares are as the DFT code divides it among the atoms, and another division would give other shares.", "zero_of_the_shifts": "The blank only adds HfO₂ to HfO₂, which should shift nothing, yet its vacuum step lies 0.26 ± 0.05 V from that of the stack with no layer, for an unknown cause. So the zero of these shifts is unsure by about that much, and those from the blank were mostly more negative than the measured ones.", "threshold_shift_of_all_cells_V": {"mean": -1.043, "standard_error": 0.072, "cells": 125, "mean_from_the_stack_with_no_layer": -0.776}, "r2SCAN": {"vacuum_step_hafnia_less_silica_eV": 0.213, "slab_gap_eV": 3.826, "highest_filled_state_shares": {"O": 0.63, "Si": 0.01, "Hf": 0.02, "Tl": 0.33, "Sc": 0.01}, "lowest_empty_state_shares": {"O": 0.47, "Si": 0.12, "Hf": 0.04, "Tl": 0.36, "Sc": 0.01}, "threshold_shift_V": -1.503, "largest_force_left_eV_per_angstrom": 0.083, "dopants": {"Sc": {"effective_coordination_number": 4.53, "oxygen_bond_angstrom": 2.046, "share_of_its_oxygens_on_Si": 0.38, "share_of_its_oxygens_on_Hf": 0.62}, "Tl": {"effective_coordination_number": 4.19, "oxygen_bond_angstrom": 2.651, "share_of_its_oxygens_on_Si": 0.68, "share_of_its_oxygens_on_Hf": 0.36}}, "Si_O_Si_bridges": 44, "oxygens_on_one_Si": 8, "O_O_bonds": 0}, "structure_from_the_learned_potentials": {"cell_angstrom": [10.5, 10.5, 29.0], "elements": "O O O Si O Si Si Si Si O O O Si O O Si O O Si O Si O O Si O Si O Si O Si O O O O O Si O O Si O Si O O O O O O Si O O O O O O O Si O Si Si Si Si O Si O O O O O Si O O O O Hf O Hf Hf O O O O O O O O O Hf Hf O O O Hf O Hf O O O O Hf O Hf O O O Hf O Hf Hf O O O O Hf Hf Hf O Hf Hf O Hf O O O Hf Hf Hf O O O Hf O Hf O O O O O O O O Hf O O O Tl O Tl Tl Tl Sc Tl Sc O O Tl O O O", "tags": "10100111100101111100001100001000111111010101001000010001111010110101010022122122122221112121112222212211211121221221111211112212122111212111122211111111111111", "positions_angstrom": [[2.312, 5.014, 10.413], [8.64, 5.703, 7.564], [2.297, 9.754, 9.117], [5.654, 4.928, 6.754], [6.681, 10.021, 8.863], [5.35, 0.298, 8.525], [2.144, 4.78, 12.026], [0.05, 6.965, 13.316], [1.294, 4.646, 9.213], [6.353, 4.644, 8.2], [8.553, 8.902, 7.445], [1.59, 3.244, 12.14], [1.719, 0.686, 8.545], [1.076, 0.582, 12.4], [3.678, 4.95, 12.542], [8.529, 8.971, 11.689], [4.468, 9.712, 7.682], [9.475, 7.806, 12.305], [2.967, 1.622, 5.975], [2.766, 3.223, 5.664], [8.082, 9.222, 8.943], [2.188, 3.916, 8.033], [7.29, 7.723, 9.351], [1.918, 1.699, 11.604], [8.873, 7.211, 5.416], [7.969, 4.474, 8.41], [9.904, 9.843, 5.404], [2.728, 4.519, 6.618], [9.337, 4.456, 12.224], [0.227, 0.651, 5.945], [0.451, 7.987, 6.786], [4.494, 1.259, 5.482], [8.804, 2.109, 11.112], [9.048, 9.487, 10.196], [8.077, 4.376, 9.982], [3.538, 8.788, 8.652], [1.616, 1.558, 9.943], [5.571, 6.368, 11.182], [8.563, 2.838, 6.022], [3.551, 1.667, 11.885], [8.208, 5.837, 5.993], [4.692, 0.675, 9.937], [2.876, 1.287, 7.57], [6.357, 1.286, 11.853], [8.455, 3.114, 7.636], [5.592, 3.574, 5.888], [6.946, 8.572, 11.639], [9.53, 8.482, 6.232], [0.432, 0.506, 7.561], [6.58, 5.996, 5.946], [1.726, 0.815, 5.283], [1.155, 5.943, 12.624], [4.114, 5.325, 6.879], [0.811, 6.047, 8.572], [7.326, 1.817, 5.607], [5.06, 5.887, 12.729], [4.648, 9.838, 12.39], [4.832, 0.675, 11.587], [6.081, 7.729, 10.45], [1.43, 6.865, 7.32], [7.925, 1.424, 12.325], [1.761, 5.754, 6.169], [9.275, 3.669, 10.86], [0.036, 3.818, 9.802], [8.563, 4.352, 5.337], [0.882, 8.25, 13.912], [5.712, 1.647, 7.721], [4.634, 8.268, 9.784], [5.797, 2.002, 6.15], [6.252, 4.942, 13.259], [2.737, 7.598, 7.95], [9.898, 2.016, 5.641], [8.223, 3.115, 21.903], [9.697, 10.114, 23.288], [4.47, 4.202, 19.462], [9.698, 3.114, 23.288], [1.859, 8.364, 22.185], [4.427, 8.607, 19.755], [0.493, 4.862, 23.656], [2.972, 6.614, 21.9], [8.048, 2.25, 13.68], [5.694, 6.616, 21.706], [8.552, 1.365, 23.716], [3.3, 4.864, 23.714], [8.221, 6.617, 21.904], [7.209, 4.943, 20.106], [2.69, 3.216, 19.279], [6.053, 9.954, 19.428], [0.492, 8.365, 23.658], [2.921, 6.53, 18.62], [5.692, 10.114, 21.707], [2.809, 10.045, 19.375], [9.321, 9.382, 15.364], [7.944, 6.749, 19.053], [0.446, 3.113, 21.7], [5.741, 1.364, 23.663], [2.975, 3.114, 21.9], [8.552, 8.366, 23.717], [4.446, 3.113, 23.29], [1.608, 10.406, 17.863], [7.11, 1.366, 22.192], [3.299, 1.365, 23.713], [2.591, 1.398, 20.154], [6.715, 1.306, 20.074], [7.111, 4.865, 22.19], [8.315, 6.742, 17.082], [4.557, 6.593, 19.678], [9.683, 5.49, 16.363], [0.443, 10.113, 21.701], [5.982, 6.532, 18.393], [0.444, 6.615, 21.701], [8.553, 4.867, 23.716], [9.047, 9.418, 17.327], [7.108, 8.366, 22.193], [1.862, 4.863, 22.185], [7.188, 9.687, 17.788], [0.908, 6.792, 19.14], [0.879, 1.661, 17.059], [1.528, 4.783, 20.046], [4.443, 10.114, 23.291], [7.148, 8.304, 20.114], [0.63, 2.552, 18.979], [9.685, 5.518, 19.142], [6.334, 3.199, 19.417], [1.86, 1.365, 22.184], [9.697, 6.615, 23.288], [8.399, 3.022, 18.877], [5.741, 4.864, 23.66], [2.673, 2.685, 17.394], [4.444, 6.613, 23.29], [5.696, 3.114, 21.706], [0.099, 10.141, 14.038], [7.974, 4.314, 15.743], [0.755, 6.486, 17.116], [3.299, 8.364, 23.712], [9.7, 8.132, 18.796], [0.492, 1.365, 23.656], [0.986, 0.826, 15.227], [6.267, 2.82, 17.471], [4.637, 7.135, 13.607], [9.93, 3.691, 19.906], [2.971, 10.115, 21.901], [8.221, 10.115, 21.904], [5.74, 8.364, 23.665], [4.547, 1.35, 16.275], [4.486, 0.272, 18.474], [5.562, 5.114, 16.266], [4.943, 3.69, 10.262], [2.813, 8.361, 11.966], [8.051, 4.299, 13.749], [5.916, 9.017, 14.336], [8.297, 2.616, 16.932], [1.742, 8.409, 20.074], [8.647, 10.372, 12.601], [2.823, 7.536, 16.219], [10.212, 3.481, 16.63], [9.727, 6.072, 14.402], [9.436, 0.894, 17.307]]}, "structure_after_r2SCAN": {"cell_angstrom": [10.5, 10.5, 29.0], "elements": "O O O Si O Si Si Si Si O O O Si O O Si O O Si O Si O O Si O Si O Si O Si O O O O O Si O O Si O Si O O O O O O Si O O O O O O O Si O Si Si Si Si O Si O O O O O Si O O O O Hf O Hf Hf O O O O O O O O O Hf Hf O O O Hf O Hf O O O O Hf O Hf O O O Hf O Hf Hf O O O O Hf Hf Hf O Hf Hf O Hf O O O Hf Hf Hf O O O Hf O Hf O O O O O O O O Hf O O O Tl O Tl Tl Tl Sc Tl Sc O O Tl O O O", "tags": "10100111100101111100001100001000111111010101001000010001111010110101010022122122122221112121112222212211211121221221111211112212122111212111122211111111111111", "positions_angstrom": [[2.308, 5.057, 10.405], [8.64, 5.703, 7.564], [2.287, 9.758, 9.121], [5.654, 4.928, 6.754], [6.681, 10.021, 8.863], [5.349, 0.307, 8.544], [2.124, 4.867, 12.023], [0.047, 7.098, 13.287], [1.302, 4.653, 9.213], [6.353, 4.644, 8.2], [8.553, 8.902, 7.445], [1.579, 3.32, 12.124], [1.719, 0.686, 8.545], [1.074, 0.649, 12.302], [3.656, 5.051, 12.538], [8.512, 9.083, 11.672], [4.456, 9.729, 7.698], [9.492, 7.939, 12.257], [2.967, 1.622, 5.975], [2.766, 3.223, 5.664], [8.082, 9.222, 8.943], [2.188, 3.916, 8.033], [7.306, 7.73, 9.355], [1.922, 1.786, 11.559], [8.873, 7.211, 5.416], [7.969, 4.474, 8.41], [9.904, 9.843, 5.404], [2.728, 4.519, 6.618], [9.36, 4.552, 12.196], [0.227, 0.651, 5.945], [0.451, 7.987, 6.786], [4.494, 1.259, 5.482], [8.804, 2.181, 11.128], [9.047, 9.554, 10.171], [8.079, 4.405, 9.978], [3.531, 8.794, 8.661], [1.632, 1.612, 9.901], [5.582, 6.416, 11.169], [8.563, 2.838, 6.022], [3.551, 1.77, 11.844], [8.208, 5.837, 5.993], [4.712, 0.693, 9.959], [2.876, 1.287, 7.57], [6.347, 1.412, 11.856], [8.455, 3.114, 7.636], [5.592, 3.574, 5.888], [6.936, 8.663, 11.607], [9.53, 8.482, 6.232], [0.432, 0.506, 7.561], [6.58, 5.996, 5.946], [1.726, 0.815, 5.283], [1.141, 6.045, 12.605], [4.114, 5.325, 6.879], [0.811, 6.047, 8.572], [7.326, 1.817, 5.607], [5.063, 5.953, 12.718], [4.659, 9.964, 12.462], [4.834, 0.764, 11.61], [6.091, 7.776, 10.451], [1.43, 6.865, 7.32], [7.907, 1.544, 12.349], [1.761, 5.754, 6.169], [9.288, 3.728, 10.864], [0.035, 3.834, 9.79], [8.563, 4.352, 5.337], [0.878, 8.377, 13.89], [5.712, 1.647, 7.721], [4.641, 8.294, 9.782], [5.797, 2.002, 6.15], [6.231, 4.95, 13.176], [2.737, 7.598, 7.95], [9.898, 2.016, 5.641], [8.072, 3.508, 21.673], [9.546, 10.507, 23.057], [4.322, 4.561, 19.222], [9.547, 3.507, 23.057], [1.708, 8.757, 21.954], [4.284, 8.987, 19.544], [0.341, 5.255, 23.425], [2.821, 7.007, 21.67], [8.042, 2.39, 13.693], [5.542, 7.009, 21.476], [8.4, 1.758, 23.486], [3.149, 5.257, 23.484], [8.07, 7.01, 21.673], [7.066, 5.341, 19.865], [2.536, 3.598, 19.046], [5.909, 10.336, 19.194], [0.341, 8.758, 23.428], [2.79, 6.891, 18.427], [5.541, 10.508, 21.476], [2.67, 10.428, 19.169], [9.252, 9.609, 15.236], [7.768, 7.125, 18.832], [0.295, 3.506, 21.469], [5.59, 1.757, 23.432], [2.824, 3.508, 21.669], [8.401, 8.76, 23.486], [4.295, 3.506, 23.06], [1.42, 10.733, 17.694], [6.959, 1.759, 21.961], [3.148, 1.758, 23.483], [2.468, 1.791, 19.923], [6.563, 1.678, 19.851], [6.96, 5.258, 21.959], [8.178, 7.209, 16.871], [4.433, 6.99, 19.477], [9.551, 5.83, 16.358], [0.292, 10.506, 21.47], [5.818, 6.926, 18.145], [0.293, 7.008, 21.471], [8.402, 5.26, 23.485], [8.951, 9.728, 17.186], [6.957, 8.759, 21.963], [1.71, 5.256, 21.954], [7.084, 10.05, 17.583], [0.782, 7.162, 18.945], [0.729, 1.998, 16.85], [1.339, 5.165, 19.803], [4.292, 10.507, 23.06], [6.973, 8.672, 19.889], [0.478, 2.886, 18.785], [9.536, 5.825, 18.716], [6.185, 3.565, 19.212], [1.709, 1.758, 21.953], [9.546, 7.008, 23.057], [8.24, 3.381, 18.682], [5.59, 5.257, 23.43], [2.525, 3.028, 17.176], [4.293, 7.006, 23.06], [5.545, 3.507, 21.475], [0.076, 10.287, 13.947], [7.83, 4.666, 15.692], [0.643, 6.932, 16.906], [3.148, 8.757, 23.482], [9.551, 8.47, 18.692], [0.341, 1.758, 23.425], [0.906, 1.072, 15.061], [6.103, 3.113, 17.288], [4.7, 7.218, 13.588], [9.791, 4.055, 19.668], [2.82, 10.508, 21.67], [8.069, 10.508, 21.673], [5.589, 8.757, 23.435], [4.401, 1.699, 16.038], [4.337, 0.613, 18.218], [5.341, 5.389, 16.111], [5.024, 3.771, 10.366], [2.867, 8.451, 12.022], [8.066, 4.472, 13.738], [5.957, 9.104, 14.474], [8.129, 2.902, 16.759], [1.612, 8.779, 19.851], [8.614, 10.487, 12.575], [2.742, 7.991, 16.14], [10.082, 3.784, 16.439], [9.656, 6.246, 14.334], [9.3, 1.22, 17.088]]}, "run_times": ["melt and quench of 2 cells with the learned potential PET-MAD, 64 runs (158 atoms): 2,250 to 5,019 s each on 4 vCPUs (AMD EPYC, Intel Xeon).", "r²SCAN relaxation, 125 runs (158 atoms): 89 to 966 s each on 16 vCPUs (AMD EPYC, Intel Xeon).", "HSE06 single point, 4 runs (158 atoms): 521 to 695 s each on 16 vCPUs (AMD EPYC, Intel Xeon)."]}